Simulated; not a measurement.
{"step": "Ta(NH)Br2* → TaBr2* + NH*", "face": "ε-TaN(10-11)", "about": "Part of a network of reactions for the thermal atomic layer deposition of TaN on itself. The slab was cut from the crystal at rev-vdW-DF2's lattice (a = 5.210, c = 2.913 Å), and is 9.2 Å thick, with its lowest 58% of atoms held and N outermost. In rev-vdW-DF2 it had the lowest surface energy of 12 endings with the film's own formula, of 4 low-index faces that aren't polar, each in its smallest cell. In rev-vdW-DF2's tests of this slab with Cl, CO and an adatom, a finer k-mesh than the energies' moved an energy of adsorption by up to 0.02 eV (0.7%), a wider cell (where the site was the same) by 0.006 eV (0.3%), and more held layers by 0.03 eV (1.1%), where the percentages are of those energies' mean size. Vibrations are taken on a rigid slab, so by the reduced mass the stretch of a bond to one of its N, other than H's, can be a quarter or more too low. The film is taken to be this form of the crystal, though it may grow in another, or be amorphous.", "method": "Plane-wave PAW DFT in our DFT code. rev-vdW-DF2 made the structures and vibrations, from starts that learned potentials proposed, and r²SCAN+rVV10, optB88-vdW and RPBE are single points on those structures. optB88-vdW is close kin to rev-vdW-DF2, so their agreement shows little, and RPBE has no dispersion, so it binds large fragments too weakly. A star marks what is adsorbed. Each fragment is alone in its cell on a clean face, where a film that grows is crowded and rough. Energies are electronic, with no zero-point energy unless they say so. The slab is Ta48N48, with its lowest 56 atoms held, in a cell of 1.12 nm² by 25 Å, with a dipole correction. Its k-mesh is 2×2 shifted for structures and 3×3 shifted for energies, which are extrapolated from a Gaussian smearing of 0.2 eV. Each energy had a search for lower electronic states. rev-vdW-DF2's also tested for a magnet, and the other methods have spin only where it found one. Wavenumbers are with the slab held still, so by the reduced mass the stretch of a bond to one of its atoms is too low, by up to about half where that atom is much the lighter. Reactants and products are each at their lowest found, and apart, from runs that aren't among those timed here. Atoms count as bonded within 1.22 times the sum of their covalent radii plus 0.1 Å, and hollows of different stacking aren't told apart.", "search": "The learned potential PET-MAD began 18 scans and 40 guesses with the bonds half made, and refined the lowest, which it also tried at 24 other places. Another learned potential climbed from 32 copies of the lowest tops. DFT tried 2 of the lowest paths, and a lower one may exist. Moves between sites and conformers are taken to be faster than the step. One calculator jumped between all these structures, which is the likely cause of any warning on its trajectory's energy.", "known_errors": ["Against 15 barriers of small molecules on Ru, Rh, Ir and NiAl, derived from measurements (three are those of functionals that match molecular beams, one of them RPBE), the mean absolute error was 0.41 eV (46% of the mean size) in rev-vdW-DF2, 0.50 (55%) in r²SCAN+rVV10, 0.35 (39%) in optB88-vdW and 0.16 (18%) in RPBE. On average rev-vdW-DF2 put the 7 from the gas 0.56 eV (77%) too low, the 5 splittings on the surface 0.29 eV (31%) too low and the 3 recombinations 0.28 eV (22%) too high. In rev-vdW-DF2, 29 differences between them of over 0.2 eV (0.87 on average) were 58% off, and 86% had the right sign. So rev-vdW-DF2 missed our pass mark (0.2 eV and 25%, with differences under 50% off and 85% right in sign). RPBE met it. Trends between faces are barely tested. No measured case had a halogen, a precursor or a large ligand, or was on Mo or a silicide.", "In all 26 whole reactions that were checked against tabulated enthalpies (of metal halides, carbonyls and RuO₄), all four methods put the way from the gaseous precursor to the film too far uphill, by a mean 1.6 to 1.9 eV a molecule (47% to 57% of the mean size). Their spread doesn't show this error, and how it's shared among the steps is unknown.", "A random 162 steps were searched again on PET-MAD alone, about three times as hard and from another seed. In rev-vdW-DF2 its top was over 0.1 eV lower (about 14% of a typical barrier) in 24, and that much higher in 11. Only 10 of the lower ones were converged saddles that lead to the products, and those were at most 0.5 eV lower.", "As a test of the program alone, VASP made r²SCAN+rVV10 single points on the same structures for 1099 steps of smaller fragments without spin. Its barriers differed from our DFT code's by a mean 0.004 eV (0.6% of their mean size), and by at most 0.03."], "outcome": "The top is a saddle that was converged on DFT's forces, with a negative curvature along its mode. DFT relaxations from its two sides gave the structures before and after it. Those could stop at 0.05 eV/Å, so either may be a shelf and no true minimum.", "top_above_the_reactants_eV": {"rev-vdW-DF2": 1.02, "r²SCAN+rVV10": 1.13, "optB88-vdW": 1.05, "RPBE": 1.03, "range": "0.11 eV, 10% of their mean size (0.11 eV without RPBE)"}, "reaction_energy_eV": {"rev-vdW-DF2": 0.52, "r²SCAN+rVV10": 0.59, "optB88-vdW": 0.56, "RPBE": 0.48, "range": "0.11 eV, 20% of their mean size (0.07 eV without RPBE)", "signs": "agree"}, "rates": {"about": "By transition-state theory, at kT/h over the highest in free energy of the top and the two sides, with no tunnelling, diffusion or count of equivalent paths. Where two fragments meet, a constant is per site, and is to be multiplied by both coverages. The adsorbate's atoms vibrate harmonically on a rigid slab, with imaginary modes and those under 50 cm⁻¹ raised to that, which understates the entropy of what is loosely bound.", "°C": [200, 300, 400], "forward": {"rev-vdW-DF2_zero_point_change_to_the_top_eV": -0.01, "rev-vdW-DF2_prefactor_over_the_top_at_300_°C_per_s": "1.7e+12", "log10_rate_constant_per_s": {"rev-vdW-DF2": [1.5, 3.4, 4.7], "r²SCAN+rVV10": [0.3, 2.4, 3.8], "optB88-vdW": [1.1, 3.1, 4.4], "RPBE": [1.3, 3.2, 4.6], "range": [1.2, 1.0, 0.9], "range_without_RPBE": [1.2, 1.0, 0.9]}}, "backward": {"rev-vdW-DF2_zero_point_change_to_the_top_eV": -0.01, "rev-vdW-DF2_prefactor_over_the_top_at_300_°C_per_s": "1.4e+12", "log10_rate_constant_per_s": {"rev-vdW-DF2": [7.0, 7.9, 8.5], "r²SCAN+rVV10": [6.5, 7.5, 8.2], "optB88-vdW": [6.9, 7.9, 8.5], "RPBE": [6.3, 7.4, 8.1], "range": [0.7, 0.5, 0.4], "range_without_RPBE": [0.5, 0.4, 0.3]}}}, "in_rev-vdW-DF2": {"apart": {"Ta(NH)Br2*": "Ta to 1 N and 4 Ta; Br to 1 Ta; N to 2 Ta", "TaBr2*": "Ta to 2 N and 4 Ta; Br to 1 Ta", "NH*": "N to 3 Ta"}, "along_the_path": {"before": {"eV_against_the_top_on_the_structures_mesh": -0.62, "parting_Ta1–N4_Å": 2.1, "bonded": "Ta to 2 N and 4 Ta; Br to 1 Ta; N to 2 Ta"}, "top": {"eV_against_the_top_on_the_structures_mesh": 0.0, "parting_Ta1–N4_Å": 3.09, "bonded": "Ta to 2 N and 3 Ta; Br to 1 Ta; N to 2 Ta"}, "after": {"eV_against_the_top_on_the_structures_mesh": -0.03, "parting_Ta1–N4_Å": 3.43, "bonded": "Ta to 2 N and 4 Ta; Br to 1 Ta; N to 3 Ta"}}, "at_the_top": {"bonds_to_the_slab_Å": {"Ta1–N(s)": [1.95, 2.09], "Ta1–Ta(s)": [2.9, 2.96, 3.01], "Br3–Ta(s)": [2.66], "N4–Ta(s)": [2.03, 2.18]}, "own_bonds_Å": {"Ta1–Br2": 2.52, "Ta1–Br3": 2.6, "N4–H5": 1.03}, "bader_charge_e": -0.58, "bader_charges_e": {"Ta1": 1.57, "Br2": -0.57, "Br3": -0.54, "N4": -1.41, "H5": 0.38}, "work_function_eV": {"clean": 4.28, "with_it": 4.76}, "d_band_centre_of_the_bonded_atoms_when_clean_eV": 0.9, "largest_move_of_a_slab_atom_Å": 0.16, "wavenumbers_cm-1": "27 33 56 82 124 135 140 159 207 234 397 572 687 834 3294", "structure_Å": "Ta1 0.00 0.00 1.08; Br2 -1.05 0.01 3.36; Br3 2.34 0.27 2.18; N4 -2.74 1.30 0.48; H5 -2.55 1.14 1.48; Ta(s) -1.71 0.43 -1.23; Ta(s) 0.37 -2.21 -0.85; N(s) 0.39 1.04 -0.69; Ta(s) 2.56 0.38 -0.47; N(s) -1.22 -1.21 0.15; Ta(s) -2.92 3.07 -0.51"}}, "doubts": ["Some of these results are doubtful; see the notes after them."], "notes_on_the_results": {"doubts": ["On a rigid slab the saddle has no imaginary mode, so its lowest one is left out of the rates."]}, "run_times": ["a search for a fragment's poses with the learned potential PET-MAD (101 atoms): 458 s on 16 vCPUs (AMD EPYC).", "a search for a step's saddles with the learned potential PET-MAD (101 atoms): 1,096 s on 16 vCPUs (Intel Xeon).", "rev-vdW-DF2 search for a saddle and its ends in our DFT code, with the learned potential PET-MAD choosing the steps (101 atoms): 2,311 s on 16 vCPUs (Intel Xeon).", "rev-vdW-DF2 relaxation of a slab in our DFT code (96 atoms): 72 s on 16 vCPUs (AMD EPYC).", "rev-vdW-DF2 single point on a slab in our DFT code, with a search for lower electronic states, 3 runs (96 to 101 atoms): 51 to 1,028 s each on 16 vCPUs (Intel Xeon).", "r²SCAN+rVV10 single point on a slab in our DFT code, with a search for lower electronic states, 2 runs (96 to 101 atoms): 371 to 514 s each on 16 vCPUs (Intel Xeon).", "optB88-vdW single point on a slab in our DFT code, with a search for lower electronic states, 2 runs (96 to 101 atoms): 78 to 114 s each on 16 vCPUs (AMD EPYC).", "RPBE single point on a slab in our DFT code, with a search for lower electronic states, 2 runs (96 to 101 atoms): 153 to 211 s each on 16 vCPUs (Intel Xeon).", "searches for saddles and their ends with a learned potential, and not DFT (101 atoms): 19 s on one shared H100.", "rev-vdW-DF2 force constants of an adsorbate by finite differences in our DFT code (101 atoms): 743 s on 16 vCPUs (AMD EPYC)."]}